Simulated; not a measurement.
{"formula": "PbPt(PO4)2", "space_group": "C2/m", "property": "spin–orbit splittings at the band edges", "method": {"name": "r²SCAN with spin–orbit coupling", "program": "dft", "known_error": "In our tests on 11 semiconductors with no atom heavier than tellurium, r²SCAN's split-off energies were typically 5% under the measured ones (in Carrier and Wei, arXiv:cond-mat/0403409), while its gaps are usually too narrow, and its spin splittings have had only one test against measurement (Sakano et al., arXiv:1205.3005)."}, "notes": ["The bands, and so the gap, were made self-consistent with spin–orbit coupling, with no atom moved.", "The crystal has an inversion, which with time reversal keeps every level twofold, so no band's spins are split.", "Coordinates of k are in the reciprocal axes of the conventional cell.", "The remaining notes are on the crystal's structure and ground state.", "In our tests on compounds of Rh, Ir, Pd, Pt or Au with oxygen or a halogen, the gap in r²SCAN was typically 30 to 50% narrower than HSE06's, which may itself be too wide."], "structure": {"cell": {"a": 7.927, "b": 5.197, "c": 7.542, "beta": 93.84}, "sites": [["Pb", "2a", 0, 0, 0], ["Pt", "2c", 0, 0, 0.5], ["P", "4i", 0.37, 0, 0.7076], ["O", "4i", 0.2486, 0, 0.5422], ["O", "4i", 0.305, 0, 0.8911], ["O", "8j", 0.0137, 0.2561, 0.3027]], "relaxed_in": "r²SCAN", "starting_structure": "a calculated one from the Open Quantum Materials Database"}, "values": {"r²SCAN_gap_without_the_coupling_eV": 1.94, "r²SCAN_gap_with_the_coupling_eV": 2.0, "valence_top_at": "zone-boundary point k = (1, 0, 0)", "conduction_bottom_at": "zone-boundary point k = (0.5, 0.5, −0.5)", "valence_spin_splitting_meV": 0, "valence_spin_splitting_coefficient_α_eV_Å": 0, "conduction_spin_splitting_meV": 0, "conduction_spin_splitting_coefficient_α_eV_Å": 0}, "ground_state": {"method": "r²SCAN", "program": "dft", "energy_above_hull_meV_per_atom": 0, "magnetic_order": "none"}, "notes_on_the_results": {"notes": ["Without the coupling, neither edge is a threefold level that lies clear of the other bands, so no split-off energy is given."]}, "run_times": {"this_property": ["r²SCAN+SOC single point with band energies (12 atoms, 64 k-points, with a search for the band edges over many further k-points): 17 s on 16 vCPUs (Intel Xeon)."]}}